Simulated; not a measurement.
{"material": "I-4 Ti₃Ge(100) on Pm-3m SmRh(110)", "family": "joints between two conductors", "design": {"substrate": "SmRh", "film": "Ti3Ge", "fit": 1}, "method": "One abrupt interface between two stoichiometric slabs in vacuum, at 0 K, with the film strained to the substrate. Indices are on the axes of each space group's standard setting. Each crystal was relaxed beforehand in r²SCAN+rVV10 in VASP. The learned potential PET-MAD ranked its faces and endings, and with D3 chose the arrangement, and but for magnetic metals and some other magnets set the film's thinning and inner displacements and each slab's far face, which DFT holds as they are. r²SCAN+rVV10 in our DFT code (PAW, 480 eV, dipole correction) relaxed up to 6 Å on each side of the interface, and the same atoms of each slab alone, for up to three pairs of endings. The values are those of the pair with the highest work of separation less the cost of its two cuts, which is the potential's less what the bare slabs gain in DFT.", "check_against_measurements": {"summary": "The works were compared with published values for 30 pairs. The 6 pairs of solid elements, whose values rest on estimated surface energies, were 0.27 J/m² off (root mean square), but the 24 of a metal on a carbide, nitride or boride, mostly measured as liquid drops and then raised by 28% (the median by which the solid metals' calculated surface energies exceed their liquids' measured surface tensions), were 1.3 J/m² too high on average, and their differences hardly beat predicting none (1.15 against 1.26 J/m²). The work functions of 41 faces, nearly all of elements, were 0.31 eV off, and 0.11 eV too low on average. Works between other compounds, and the distance, are unchecked. About a fifth of the library was added after this comparison: most of its magnets, ordered alloys and semimetals, every crystal of over 24 atoms, and those with Pr, Nd or a noble gas.", "properties": {"work of separation": {"bar": "missed, with an error in a change of 1.18 J/m², against a bar of 0.45 and 1.44 for predicting no change", "least_change_taken_as_resolved": "1.45 J/m²"}, "contact potential": {"bar": "missed, with an error in a change of 0.41 eV, against a bar of 0.30 and 0.82 for predicting no change", "least_change_taken_as_resolved": "0.45 eV"}}}, "warnings": ["The 4f electrons of Sm are held in the core, as for a trivalent atom, by pslibrary's PAW files with an added f projector that was set by agreement with VASP.", "Nothing tests how far the two crystals would react in time, or whether this interface could be grown. Other faces, endings or oxygen contents can give very different values."], "caution": "Some of these results are doubtful; see the notes after them.", "substrate": {"formula": "SmRh", "space_group": "Pm-3m", "lattice_lengths_A": [3.468, 3.468, 3.468], "face": "(110)", "cells_in_the_ending": 1, "outer_planes_before_relaxing": "SmRh, SmRh at 2.5 Å", "on_the_relaxed_bare_face": "each element's outermost atom lies at a depth of 0.0 Å for Sm and 0.3 Å for Rh", "bare_work_function_eV": 3.46}, "film": {"formula": "Ti3Ge", "space_group": "I-4", "lattice_lengths_A": [10.184, 10.184, 5.129], "face": "(100)", "cells_in_the_ending": 1, "outer_planes_before_relaxing": "TiGe, Ti₂ at 0.7 Å, Ti at 1.2 Å, TiGe at 1.7 Å", "on_the_relaxed_bare_face": "each element's outermost atom lies at a depth of 0.0 Å for Ge and 0.2 Å for Ti", "note": "The lattice lengths are the unstrained crystal's, and the bare levels the strained film's.", "bare_work_function_eV": 3.88}, "fit": "1 cell of Ti₃Ge(100) on 3 of SmRh(110), with [001] along [1-10], in 51.0 Å² and 78 atoms; the film is strained by +2.2% and −4.4% in the plane and +0.5% along its normal", "values": {"work_of_separation_J_per_m2": 3.0, "shortest_distance_across_A": 2.48, "contact_potential_eV": 0.42}, "standard_errors": {"work_of_separation_J_per_m2": 0.01, "contact_potential_eV": 0.19}, "definitions": {"work_of_separation_J_per_m2": "The energy to part the interface into two relaxed slabs, with the film still strained.", "shortest_distance_across_A": "The shortest distance between an atom of the substrate and one of the film.", "contact_potential_eV": "The film's work function less the substrate's, on the bare faces that join.", "standard_errors": "Rough allowances for tied endings, a field in a slab, charge in r²SCAN's bands or a semimetal's gap on the k-mesh. They aren't statistical, and leave out the method's own error."}, "search": ["the learned potential PET-MAD, with D3's dispersion, relaxed 30 placings of 3 pairs of endings, and has a work of separation of 3.26 J/m² for this one", "SmRh ends, before relaxing and in one cell of its face, in SmRh, SmRh at 2.5 Å", "Ti₃Ge ends, before relaxing and in one cell of its face, in TiGe, Ti₂ at 0.7 Å, Ti at 1.2 Å, TiGe at 1.7 Å", "the potential has no spin, and was given Y in place of Sm"], "other_endings": ["in the same DFT with Ti₃Ge ending in Ti₂, TiGe at 0.8 Å, TiGe at 1.4 Å, Ti₂ at 2.1 Å, which ranks 0.05 J/m² behind: contact potential +0.04 eV and work of separation 2.99 J/m², with a bare work function of 3.50 eV for Ti₃Ge and Ti–Rh nearest across (its joined cell's furthest atom, of Ti, moved 0.47 Å)", "in the same DFT with Ti₃Ge ending in Ti, TiGe at 0.5 Å, Ti at 0.7 Å, TiGe at 1.5 Å, which ranks 0.21 J/m² behind: contact potential +0.05 eV and work of separation 2.83 J/m², with a bare work function of 3.51 eV for Ti₃Ge and Ti–Rh nearest across (its joined cell's furthest atom, of Rh, moved 0.51 Å)", "another pair of endings ties with the first, in this ranking or in the potential's alone, so its values could have come first"], "bonding": "shortest distance across 2.48 Å (Ti–Rh, the film's atom first); contacts within 1.17 times their covalent radii and 0.7 Å of both atoms' shortest: Ti–Rh 15.7 per nm² at 2.48–2.94 Å, Ge–Rh 3.9 per nm² at 2.58–2.68 Å, Ge–Sm 3.9 per nm² at 2.85–3.05 Å, Ti–Sm 7.8 per nm² at 3.09–3.30 Å", "structure": {"cell_A": [[0.0, 4.905, 0.0], [-10.404, 0.0, 0.0], [0.0, 0.0, 40.32]], "symbols": "Sm Rh Sm Rh Sm Rh Sm Rh Sm Rh Sm Rh Sm Rh Sm Rh Sm Rh Sm Rh Sm Rh Sm Rh Sm Rh Sm Rh Sm Rh Ti Ge Ti Ti Ti Ti Ge Ti Ti Ge Ti Ti Ti Ti Ge Ti Ti Ge Ti Ti Ti Ti Ge Ti Ti Ge Ti Ti Ti Ti Ge Ti Ti Ge Ti Ti Ti Ti Ge Ti Ti Ge Ti Ti Ti Ti Ge Ti", "substrate_atoms": 30, "positions_from_the_learned_potential_A": [[-6.93, 0.0, 7.21], [-5.2, 2.44, 7.45], [-6.93, 2.45, 9.61], [-5.2, 4.9, 9.52], [-6.94, 0.0, 11.95], [-5.2, 2.45, 11.95], [-6.85, 2.36, 14.32], [-5.19, 4.84, 14.34], [-7.12, 4.63, 16.73], [-5.32, 2.27, 17.25], [-3.47, 0.0, 7.21], [-1.73, 2.44, 7.45], [-3.46, 2.45, 9.61], [-1.73, 4.9, 9.52], [-3.47, 0.0, 11.95], [-1.73, 2.45, 11.95], [-3.43, 2.43, 14.45], [-1.85, 0.01, 14.13], [-3.54, 4.89, 16.79], [-2.21, 2.48, 17.83], [-10.4, 0.0, 7.21], [-8.67, 2.44, 7.45], [-10.4, 2.45, 9.61], [-8.67, 4.9, 9.52], [0.0, 0.0, 11.95], [-8.67, 2.45, 11.95], [-10.35, 2.55, 14.21], [-8.65, 4.87, 14.26], [-0.35, 0.29, 16.33], [-8.56, 2.19, 16.6], [-7.78, 0.62, 32.95], [-8.34, 3.11, 33.11], [-1.93, 1.55, 32.3], [-0.05, 4.29, 32.06], [-5.97, 2.98, 31.85], [-3.27, 4.27, 31.41], [-5.64, 0.52, 31.54], [-9.53, 1.78, 31.13], [-8.03, 4.27, 30.49], [-1.39, 2.93, 30.3], [-3.9, 1.89, 30.18], [-1.24, 0.5, 29.67], [-6.99, 1.95, 29.41], [-5.11, 4.14, 29.18], [-9.17, 0.75, 28.63], [-9.91, 3.18, 28.54], [-2.46, 3.17, 27.95], [-3.19, 0.74, 27.9], [-7.29, 4.12, 27.44], [-5.33, 2.0, 27.18], [-0.72, 0.54, 26.84], [-8.45, 1.88, 26.38], [-0.58, 2.96, 26.13], [-4.3, 4.27, 26.05], [-2.88, 1.81, 25.39], [-6.58, 0.49, 25.29], [-9.1, 4.33, 25.06], [-6.45, 2.96, 24.58], [-1.84, 4.44, 24.25], [-10.28, 1.67, 23.99], [-3.99, 3.19, 23.53], [-4.73, 0.71, 23.46], [-7.64, 0.72, 22.89], [-8.38, 3.19, 22.79], [-2.11, 1.66, 22.32], [-0.15, 4.42, 22.05], [-5.89, 3.0, 21.72], [-3.29, 4.35, 21.24], [-5.76, 0.56, 21.07], [-9.55, 1.8, 20.97], [-7.99, 4.19, 20.32], [-1.44, 2.94, 20.22], [-3.88, 1.84, 19.65], [-1.35, 0.5, 19.38], [-7.04, 1.9, 19.12], [-5.29, 4.02, 19.13], [-9.25, 0.6, 18.64], [-10.03, 2.99, 18.38]], "relaxed_positions_A": [[-6.93, 0.0, 7.21], [-5.2, 2.44, 7.45], [-6.93, 2.45, 9.61], [-5.2, 4.9, 9.52], [-6.94, 0.0, 11.95], [-5.2, 2.45, 11.95], [-6.81, 2.35, 14.42], [-5.17, 4.85, 14.38], [-7.09, 4.59, 16.9], [-5.28, 2.11, 17.57], [-3.47, 0.0, 7.21], [-1.73, 2.44, 7.45], [-3.46, 2.45, 9.61], [-1.73, 4.9, 9.52], [-3.47, 0.0, 11.95], [-1.73, 2.45, 11.95], [-3.41, 2.43, 14.54], [-1.85, 0.01, 14.19], [-3.5, 4.85, 16.95], [-2.17, 2.48, 18.05], [-10.4, 0.0, 7.21], [-8.67, 2.44, 7.45], [-10.4, 2.45, 9.61], [-8.67, 4.9, 9.52], [0.0, 0.0, 11.95], [-8.67, 2.45, 11.95], [-10.32, 2.54, 14.32], [-8.61, 4.89, 14.32], [-0.34, 0.26, 16.47], [-8.54, 2.16, 16.82], [-7.78, 0.64, 33.18], [-8.34, 3.13, 33.34], [-1.93, 1.57, 32.53], [-0.05, 4.31, 32.29], [-5.97, 3.0, 32.08], [-3.27, 4.29, 31.64], [-5.64, 0.54, 31.77], [-9.53, 1.8, 31.36], [-8.03, 4.29, 30.72], [-1.39, 2.94, 30.53], [-3.9, 1.91, 30.41], [-1.24, 0.52, 29.9], [-6.99, 1.97, 29.64], [-5.11, 4.16, 29.41], [-9.17, 0.77, 28.86], [-9.91, 3.19, 28.77], [-2.46, 3.19, 28.18], [-3.19, 0.76, 28.13], [-7.29, 4.14, 27.67], [-5.33, 2.01, 27.41], [-0.72, 0.56, 27.07], [-8.45, 1.89, 26.61], [-0.58, 2.98, 26.36], [-4.3, 4.28, 26.28], [-2.88, 1.83, 25.62], [-6.58, 0.51, 25.52], [-9.1, 4.35, 25.29], [-6.45, 2.98, 24.81], [-1.84, 4.46, 24.48], [-10.28, 1.69, 24.22], [-4.01, 3.22, 23.77], [-4.73, 0.74, 23.71], [-7.64, 0.74, 23.1], [-8.35, 3.22, 23.02], [-2.14, 1.69, 22.6], [-0.15, 4.44, 22.29], [-5.86, 3.0, 21.95], [-3.28, 4.36, 21.47], [-5.76, 0.55, 21.31], [-9.53, 1.8, 21.19], [-7.99, 4.18, 20.54], [-1.43, 2.92, 20.48], [-3.86, 1.83, 19.91], [-1.35, 0.48, 19.6], [-7.03, 1.88, 19.33], [-5.28, 4.04, 19.34], [-9.25, 0.58, 18.87], [-10.07, 2.97, 18.6]], "largest_force_eV_per_A": 0.047}, "notes_on_the_results": {"known_limit": "Where our DFT code holds a lanthanide's 4f shell in the core, it uses pslibrary's PAW files with an added f projector. That projector was set by agreement with VASP, so a repeat in VASP isn't wholly independent. ", "warnings": ["The joined cell has rearranged, moving an atom of Rh in SmRh by 1.3 Å, and another search could end elsewhere."]}, "run_times": ["structure search with the learned potential PET-MAD and D3 (78 atoms): 147 s on 16 vCPUs (Intel Xeon).", "r²SCAN+rVV10 relaxation of a slab in our DFT code, 7 runs (30 to 78 atoms): 45 to 572 s each on 16 vCPUs (Intel Xeon).", "r²SCAN+rVV10 single point of a slab in our DFT code, 7 runs (30 to 78 atoms): 33 to 438 s each on 16 vCPUs (Intel Xeon)."]}